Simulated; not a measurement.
{"formula": "YMnO3", "space_group": "P6_3cm", "property": "Bader charges", "method": {"name": "r²SCAN+U (U = 1.7 eV on Mn), with Bader's analysis of the density", "program": "our DFT code", "known_error": "In our tests on over 100 crystals, our DFT code's and VASP's mean charges of an element differed by 0.01 e in the median, and by about 0.3 e at most, in perchlorates, where our DFT code's match a calculation with all the electrons."}, "notes": ["A Bader charge is not an oxidation state: in a salt it's usually smaller, and in an alloy it also counts how the atoms share the space.", "Our own script averages the atoms' charges, and gives any maximum of the density on a bond between two like atoms of a non-metal or metalloid to those atoms.", "The remaining notes are on the crystal's structure and ground state.", "In our tests on oxides, the gap in r²SCAN with a U missed measured ones by 0.5 eV on average, and was about as often too wide as too narrow.", "r²SCAN+U can choose the wrong magnetic order, or give one to a crystal that really has none."], "caution": "The crystal's structure or ground state is in some doubt; see the notes after the results.", "structure": {"cell": {"a": 6.138, "c": 11.446}, "sites": [["Y", "2a", 0, 0, 0], ["Y", "4b", "1/3", "2/3", 0.044], ["Mn", "6c", 0.3338, 0, 0.2753], ["O", "2a", 0, 0, 0.2986], ["O", "4b", "1/3", "2/3", 0.2561], ["O", "6c", 0.3066, 0, 0.1122], ["O", "6c", 0.3596, 0, 0.4383]], "relaxed_in": "r²SCAN+U (U = 1.7 eV on Mn)", "starting_structure": "a measured one from the Crystallography Open Database"}, "values": {"mean_charges_e": {"Y": 2.24, "Mn": 1.79, "O": -1.35}, "mean_basin_volumes_Å3": {"Y": 11.9, "Mn": 9.3, "O": 13.7}}, "ground_state": {"method": "r²SCAN+U", "program": "our DFT code", "energy_above_hull_meV_per_atom": 0, "magnetic_order": "ferrimagnetic", "kind_of_order_is_decided_in_this_method": false}, "notes_on_the_results": {"notes": ["The remaining notes are on the crystal's structure and ground state.", "The magnetic order is undecided, since the lowest states are too close to rank with confidence.", "The gap depends on the order: in r²SCAN+U and on the same k-points, another state, with opposed spins and no net moment, has a gap that is 0.06 eV wider."]}, "run_times": {"this_property": ["Our DFT code, r²SCAN+U single point with Bader charges (30 atoms, 320 k-points, spin-polarised): 2.3 min on 16 vCPUs (AMD EPYC)."]}}